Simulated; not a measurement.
{"formula": "ScCr6Ge6", "space_group": "Amm2", "property": "orbital make-up of the electronic states", "method": {"name": "r²SCAN, with Löwdin's projections of the states", "program": "our DFT code", "known_error": "In our tests on 61 crystals, our DFT code and VASP agreed within 0.05 eV on a centre and 1 point on a share nine times in ten, but another choice of orbitals often changes a share by 10 to 60% of itself, and typically moves a centre by 0.1 eV, or by 0.3 for an early metal's d and 0.7 for a metal's p."}, "notes": ["Our DFT code projects the states on free atoms' orbitals, made orthogonal by Löwdin's method, and our own script averages over energy, so counts and shares are approximate.", "A shell's centre is the mean energy of the middle 80% of its filled states, over all its element's atoms, and its marks are the means around their 10% and 90% points. Its count includes its share of the bonds, so a formally empty shell has one too.", "Energies are from the Fermi level, and states are counted down to −17 eV. A shell may have gaps between its marks, so its centre is a mean and needn't be a level. Weight in a distant band can pull a mark far out, and the centre too.", "Densities of states are of both spins, and are converged to about 5%, except beside narrow peaks and in dips. Those at the Fermi level are averaged over about 0.1 eV, so beside a steep edge they take in its tail.", "The rest of the states lies in shells that aren't named, such as most elements' outer s, or in no orbital, as between the atoms. Most metals' empty p shells aren't projected on, so their neighbours' counts and shares take in part of that weight.", "The d shell of Sc is wide enough to take in part of the neighbours' states, so its weight in the filled states and at the Fermi level can be too high.", "The remaining notes are on the crystal's structure and ground state.", "r²SCAN can give a metal moments that are too large, or that the real one lacks, and can choose the wrong order.", "r²SCAN's large moments on Cr made several metals' volumes over 5% too large in our tests."], "caution": "The crystal's structure or ground state is in some doubt; see the notes after the results.", "structure": {"cell": {"a": 8.241, "b": 9.246, "c": 5.19}, "sites": [["Sc", "2a", 0, 0, 0], ["Cr", "4c", 0.2519, 0, 0.4785], ["Cr", "8f", 0.2491, 0.2433, 0.2612], ["Ge", "4c", 0.3419, 0, 0.9791], ["Ge", "4d", 0, 0.1608, 0.5095], ["Ge", "4e", 0.5, 0.1647, 0.5141]], "relaxed_in": "r²SCAN", "starting_structure": "a calculated one from the Materials Project"}, "values": {"filled_shells": {"Sc 3d": {"electrons_per_atom": 1.9, "centre_eV": -2.33, "lower_mark_eV": -6.9, "upper_mark_eV": -0.5}, "Cr 3d": {"electrons_per_atom": 5.1, "centre_eV": -2.38, "lower_mark_eV": -4.9, "upper_mark_eV": -0.7}, "Ge 4s": {"electrons_per_atom": 1.4, "centre_eV": -9.08, "lower_mark_eV": -11.3, "upper_mark_eV": -4.5}, "Ge 4p": {"electrons_per_atom": 2.9, "centre_eV": -3.56, "lower_mark_eV": -7.2, "upper_mark_eV": -1.2}}, "states_at_the_fermi_level_per_eV_per_atom": 0.29, "mean_states_per_eV_per_atom_in_ranges_from_the_fermi_level": {"−1.5 to 0 eV": 0.54, "−0.3 to 0 eV": 0.31, "0 to 0.3 eV": 0.44, "0 to 1.5 eV": 0.73}, "shares_at_the_fermi_level_percent": {"Cr 3d": 65, "Ge 4p": 16, "Sc 3d": 11, "Ge 4s": 3, "the rest": 5}, "states_at_the_fermi_level_per_eV_per_atom_of_its_element": {"Sc 3d": 0.41, "Cr 3d": 0.4, "Ge 4s": 0.017, "Ge 4p": 0.099}}, "ground_state": {"method": "r²SCAN", "program": "our DFT code", "energy_above_hull_meV_per_atom": 0, "magnetic_order": "antiferromagnetic"}, "notes_on_the_results": {"notes": ["Within 1.5 eV of the Fermi level the density of states, per eV and atom and averaged over about 0.1 eV, is highest (1.05) at the upper end of that range. Within 1.5 eV of the Fermi level it is lowest (0.29) at the Fermi level.", "The remaining notes are on the crystal's structure and ground state.", "The crystal's relaxation began in space group P6/mmm with 13 atoms in the primitive cell, and didn't keep that symmetry.", "A non-collinear magnetic order, of which none was calculated, is likely to be lower."]}, "run_times": {"this_property": ["Our DFT code, r²SCAN single point with density of states (26 atoms, 140 k-points, 728-point k-mesh for the density of states, spin-polarised): 4.2 min on 16 vCPUs (AMD EPYC)."]}}